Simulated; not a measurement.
{"material": "Mo₃Si on CdTe(001)", "family": "semiconductors under one contact", "design": {"semiconductor": "CdTe", "face": "(001)", "contact": "Mo3Si"}, "name": "Mo₃Si on CdTe(001)", "semiconductor": "CdTe", "semiconductor_face": "(001)", "contact": "Mo3Si", "contact_structure": "A15", "contact_space_group": "Pm-3n", "spin": "none, so any magnetic order is left out", "terminating_element": null, "segregated_element": null, "method": "Periodic cells of alternating semiconductor and contact, each with two interfaces and its own orientation of the contact, which takes the strain. The learned potential PET-MAD chose each cell's endings and arrangement. Our DFT code then relaxed all but the semiconductor's middle in r²SCAN (PAW, 480 eV). A barrier joins r²SCAN's Fermi level to the bulk's HSE06 band edges through the electrostatic potential in that middle, with spin–orbit coupling in the valence edge. It and the interface energy are means of the cell's two interfaces. The interface energy is against the bulk semiconductor and the strained contact, whose strain energy is the learned potential's, at the chemical potentials given, which are in the middle of any range that is left free, and against the pure element for any added atoms. That with no reservoir has each cell at the potentials that favour it least, of those that the two crystals allow. A relaxation has settled once its forces are under 0.12 eV/Å and the next step promises under 0.03 eV, or once they are under 0.35 eV/Å and two steps have gained under 0.03 eV.", "check_against_measurements": {"summary": "The calculated electron barriers were compared with 84 published values, for cleanly laid metals and a few silicides on 16 semiconductors, and their difference between two semiconductors under one contact was 0.42 eV off (root mean square), or 0.38 eV without two partly finished cases. Diamond, SiC, GaN and ZnO were then set aside, as their barriers had been 0.6 to 1.2 eV off in separate checks of changing the contact, and on the other eleven it was 0.30 eV off, against 0.58 eV for predicting none, with barriers that were 0.16 eV too low on average, and nearly 0.4 eV on ZnS, ZnTe and CdTe. The difference between two contacts on one III–V crystal was worse than predicting none, and so was that between two nitrides or other such compounds on Si or Ge. On Ge, counting a later comparison, six of the seven contacts that were calculated under 0.35 eV measure 0.49 to 0.60. The ordered alloys, InAs, GaSb, AlSb, AlP, BP, BAs, BeTe, CdSe, the polar faces of CdS, compound contacts on any of these but Si and Ge, hole barriers, interface energies and the effect of changing the face are unchecked.", "properties": {"electron barrier": {"bar": "missed, with an error in a change of 0.42 eV, against a bar of 0.40 and 1.50 for predicting no change, once two partly finished cases are counted", "least_change_taken_as_resolved": "0.45 eV"}}, "failed": {"a barrier's change between two contacts on one III–V crystal": "an error in a change of 0.22 eV, against a bar of 0.40 and 0.17 for predicting no change", "a barrier's change between two nitrides or other such compounds on Si or Ge": "an error in a change of 0.36 eV, against a bar of 0.40 and 0.26 for predicting no change"}}, "notes": ["with one cell, the barrier is that of the arrangement found, and another search could give a different one", "every interface is clean and at 0 K; the search lets the outer 3 to 4 Å of each crystal mix, which for a reactive metal can take up most or all of the contact, as that may be only 11 Å thick", "the search is short and can miss the lowest arrangement, and the barriers have no image lowering or band bending", "the k-mesh is shifted to leave out the zone's centre, so states at a band's very edge aren't sampled; a negative barrier means that the Fermi level lies in the band, and its size is rough", "VASP supplied the band edges' small steps from the k-mesh to the true extrema, and the spin–orbit shift"], "caution": "Some of these results are doubtful; see the notes after them.", "electron_barrier_eV": 0.35, "hole_barrier_eV": 0.89, "hse06_band_gap_eV": 1.24, "interface_energy_J_per_m2": 1.36, "interface_energy_with_no_reservoir_J_per_m2": 1.73, "values_are": "means over the cells", "cells_without_a_result": 0, "barrier_standard_error_eV": 0.14, "barrier_standard_error_is": "from the 0.14 eV by which such a contact's cells usually scatter", "chemical_potentials_against_the_elements_eV": {"Cd": -0.57, "Te": -0.57, "Mo": -0.22, "Si": -0.66}, "cells": [{"contact_face": "(100)", "contact_strains_percent": [-5.0, -5.0], "area_angstrom2": 43.0, "formula": "Cd14Mo32Si12Te16", "electron_barrier_eV": 0.35, "hole_barrier_eV": 0.89, "interface_energy_J_per_m2": 1.36, "k_mesh": [4, 4, 1], "largest_force_eV_per_angstrom": 0.04, "relaxation_settled": true, "thickest_mixed_layer_angstrom": 0.0, "contact_atoms": 44, "contact_atoms_over_3.6_angstrom_from_the_semiconductors": 38, "structure_from_the_learned_potential": {"lattice_angstrom": [[4.639, 4.639, 0.0], [-4.639, 4.639, 0.0], [-4.655, -0.008, 39.603]], "species": ["Mo", "Mo", "Mo", "Mo", "Si", "Si", "Mo", "Mo", "Mo", "Mo", "Si", "Si", "Mo", "Te", "Te", "Cd", "Cd", "Te", "Te", "Cd", "Cd", "Te", "Te", "Cd", "Cd", "Te", "Te", "Cd", "Cd", "Te", "Te", "Cd", "Cd", "Te", "Te", "Cd", "Cd", "Te", "Te", "Cd", "Cd", "Te", "Te", "Mo", "Si", "Si", "Mo", "Mo", "Mo", "Mo", "Si", "Si", "Mo", "Mo", "Mo", "Mo", "Mo", "Mo", "Si", "Si", "Mo", "Mo", "Mo", "Mo", "Mo", "Mo", "Mo", "Mo", "Si", "Si", "Mo", "Mo", "Mo", "Mo"], "cartesian_positions_angstrom": [[-1.147, 2.317, -16.102], [1.173, 6.957, -16.101], [-1.143, 6.956, -16.097], [1.17, 2.317, -16.095], [2.335, 4.617, -15.999], [-2.305, 4.661, -15.996], [4.655, 4.636, -14.641], [0.016, 4.638, -14.64], [-2.307, 3.605, -13.658], [2.331, 5.667, -13.658], [-0.147, 2.316, -13.618], [0.171, 6.957, -13.614], [2.334, 2.316, -13.561], [-2.315, 5.074, -11.422], [2.327, 4.195, -11.426], [0.006, 4.635, -9.851], [0.005, 9.274, -9.848], [-0.031, 2.317, -8.202], [0.046, 6.955, -8.201], [-2.31, 2.319, -6.52], [2.328, 2.32, -6.577], [-2.32, 4.639, -4.92], [2.32, 4.639, -4.92], [4.639, 4.639, -3.28], [0.0, 4.639, -3.28], [0.0, 2.32, -1.64], [0.0, 6.959, -1.64], [2.32, 6.959, 0.0], [2.32, 2.32, 0.0], [-2.32, 4.639, 1.64], [2.32, 4.639, 1.64], [4.639, 4.639, 3.28], [0.0, 4.639, 3.28], [0.0, 2.32, 4.92], [0.0, 6.959, 4.92], [2.322, 6.957, 6.517], [2.321, 2.314, 6.576], [2.31, 4.676, 8.197], [-2.33, 4.596, 8.202], [-0.008, 4.648, 9.848], [4.626, 4.637, 9.849], [0.424, 2.321, 11.414], [-0.446, 6.959, 11.428], [2.302, 2.31, 13.556], [-2.318, 4.469, 13.612], [2.322, 4.788, 13.615], [-1.034, 2.309, 13.656], [1.028, 6.945, 13.664], [0.001, 4.629, 14.641], [0.004, 9.268, 14.642], [0.022, 2.311, 15.995], [-0.022, 6.949, 16.005], [2.319, 3.471, 16.099], [-2.32, 5.786, 16.098], [-2.32, 3.468, 16.103], [2.319, 5.788, 16.103], [-0.0, 9.268, 17.256], [-0.0, 4.627, 17.257], [-2.32, 4.633, 18.566], [2.32, 4.628, 18.567], [-1.16, 2.309, 18.544], [-1.162, 6.948, 18.569], [1.157, 6.948, 18.545], [1.159, 2.309, 18.568], [-0.0, 9.267, 19.801], [-0.001, 4.628, 19.801], [-2.32, 3.468, 21.039], [2.318, 3.469, 21.062], [0.001, 6.949, 21.041], [-0.004, 2.31, 21.04], [-2.321, 5.786, 21.062], [2.318, 5.788, 21.039], [-0.002, 9.267, 22.347], [-0.001, 4.629, 22.347]]}, "structure_relaxed_in_r2scan": {"lattice_angstrom": [[4.639, 4.639, 0.0], [-4.639, 4.639, 0.0], [-4.648, -0.016, 39.697]], "species": ["Mo", "Mo", "Mo", "Mo", "Si", "Si", "Mo", "Mo", "Mo", "Mo", "Si", "Si", "Mo", "Te", "Te", "Cd", "Cd", "Te", "Te", "Cd", "Cd", "Te", "Te", "Cd", "Cd", "Te", "Te", "Cd", "Cd", "Te", "Te", "Cd", "Cd", "Te", "Te", "Cd", "Cd", "Te", "Te", "Cd", "Cd", "Te", "Te", "Mo", "Si", "Si", "Mo", "Mo", "Mo", "Mo", "Si", "Si", "Mo", "Mo", "Mo", "Mo", "Mo", "Mo", "Si", "Si", "Mo", "Mo", "Mo", "Mo", "Mo", "Mo", "Mo", "Mo", "Si", "Si", "Mo", "Mo", "Mo", "Mo"], "cartesian_positions_angstrom": [[-1.142, 2.317, -16.14], [1.161, 6.956, -16.136], [-1.15, 6.956, -16.098], [1.169, 2.317, -16.094], [2.329, 4.622, -16.036], [-2.31, 4.651, -16.036], [4.648, 4.637, -14.671], [0.009, 4.636, -14.671], [-2.311, 3.588, -13.666], [2.328, 5.685, -13.666], [-0.116, 2.317, -13.659], [0.133, 6.956, -13.658], [2.329, 2.318, -13.57], [-2.314, 5.079, -11.406], [2.326, 4.195, -11.406], [0.006, 4.637, -9.827], [0.006, 9.277, -9.826], [-0.038, 2.318, -8.184], [0.046, 6.957, -8.184], [-2.316, 2.32, -6.517], [2.324, 2.32, -6.579], [-2.32, 4.639, -4.92], [2.32, 4.639, -4.92], [4.639, 4.639, -3.28], [0.0, 4.639, -3.28], [0.0, 2.32, -1.64], [0.0, 6.959, -1.64], [2.32, 6.959, 0.0], [2.32, 2.32, 0.0], [-2.32, 4.639, 1.64], [2.32, 4.639, 1.64], [4.639, 4.639, 3.28], [0.0, 4.639, 3.28], [0.0, 2.32, 4.92], [0.0, 6.959, 4.92], [2.32, 6.953, 6.513], [2.32, 2.314, 6.576], [2.318, 4.675, 8.176], [-2.321, 4.591, 8.176], [-0.001, 4.629, 9.815], [4.637, 4.629, 9.815], [0.443, 2.308, 11.389], [-0.443, 6.947, 11.39], [2.319, 2.303, 13.552], [-2.319, 4.498, 13.639], [2.32, 4.747, 13.638], [-1.048, 2.303, 13.647], [1.049, 6.942, 13.648], [0.0, 4.622, 14.651], [0.0, 9.261, 14.651], [0.015, 2.302, 16.016], [-0.014, 6.941, 16.016], [2.32, 3.462, 16.077], [-2.319, 5.781, 16.076], [-2.319, 3.47, 16.119], [2.32, 5.773, 16.117], [0.001, 9.261, 17.259], [0.001, 4.621, 17.259], [-2.319, 4.625, 18.557], [2.32, 4.618, 18.557], [-1.149, 2.302, 18.586], [-1.15, 6.941, 18.587], [1.151, 6.941, 18.587], [1.152, 2.302, 18.588], [0.001, 9.26, 19.838], [0.001, 4.621, 19.838], [-2.319, 3.47, 21.09], [2.32, 3.471, 21.09], [0.004, 6.941, 21.12], [-0.002, 2.302, 21.12], [-2.319, 5.772, 21.089], [2.32, 5.772, 21.089], [0.001, 9.26, 22.417], [0.001, 4.621, 22.417]]}}], "notes_on_the_results": {"notes": ["in cell 1 the two interfaces together are rich in the semiconductor's anions, as the search could choose among a face's endings and add atoms; a real contact with fewer to draw on could have another barrier", "the search could add or remove atoms at the chemical potentials given, as if from a reservoir, and the interface energy includes what that gained; had the two crystals been their only source, with pure elements left over, the same cells would give 1.73 J/m², or less if those elements reacted in turn", "the calculated gap is 0.2 to 0.4 eV narrower than the measured one"]}, "run_times": ["structure search with the learned potential PET-MAD (74 atoms): 862 s on 16 vCPUs (Intel Xeon).", "r²SCAN relaxation in our DFT code (74 atoms): 118 s on 16 vCPUs (AMD EPYC).", "r²SCAN single point in our DFT code (74 atoms): 142 s on 16 vCPUs (AMD EPYC)."]}